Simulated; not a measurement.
{"series": "Mean threshold displacement energies in the hexagonal BN structure", "what_changes": "the crystal and the struck atom", "about": "These values are gathered from the members' own records, and the series may have further members that aren't given here. A pair of members is compared in the methods that have both. The methods disagree on it if two put it in opposite orders, each by more than any stated margin, and it's otherwise too close to tell if one is within that margin. Signs are counted likewise. A percentage is null where the mean size is within the margin. Agreement between methods doesn't show that they're right.", "quantities": [{"quantity": "the mean over random directions of the threshold for any lasting damage, in eV", "methods_and_checks": ["Molecular dynamics in r²SCAN, in VASP, from rest, in cells of about 140 to 200 atoms. The damage may be among any of the crystal's elements, and not only the struck one. In crystals of this sort these thresholds haven't been checked against measurements. In oxides, the same method's least thresholds for O came out 60% and 72% under two measured ones."], "members": [{"member": "B, bonded to 3 N, in BN (hexagonal BN structure)", "note": "It's the mean of only 6 directions, with a standard error of 15%. In 1 of its 6 directions, the kick empties a site of another element, and none of B.", "r²SCAN": 38.6}, {"member": "N, bonded to 3 B, in BN (hexagonal BN structure)", "note": "It's the mean of only 6 directions, with a standard error of 5%.", "r²SCAN": 25.7}]}, {"quantity": "the mean over random directions of the threshold for a vacancy and an interstitial, in eV", "methods_and_checks": ["Molecular dynamics in r²SCAN, in VASP, from rest, in cells of about 140 to 200 atoms. The damage may be among any of the crystal's elements, and not only the struck one. In crystals of this sort these thresholds haven't been checked against measurements. In oxides, the same method's least thresholds for O came out 60% and 72% under two measured ones."], "members": [{"member": "B, bonded to 3 N, in BN (hexagonal BN structure)", "note": "It's the mean of only 6 directions, with a standard error of 15%. In 1 of its 6 directions, the kick empties a site of another element, and none of B.", "r²SCAN": 38.6}, {"member": "N, bonded to 3 B, in BN (hexagonal BN structure)", "note": "It's the mean of only 6 directions, with a standard error of 5%.", "r²SCAN": 25.7}]}]}